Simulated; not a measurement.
{"formula": "Cd3ZnTe4", "space_group": "I-42m", "property": "surface energy and band edges", "of": {"face": "(0 0 1)", "termination": "half a plane of Cd, with 2 Te at 1.67 Å beneath it as cut"}, "method": {"name": "r²SCAN+rVV10 on a slab, with HSE06 for the band edges that are marked so", "program": "dft", "known_error": "In our tests on ten faces, ionisation energies were on average 0.4 eV off in HSE06 and 0.8 in r²SCAN, and up to 1.1 and 1.7 too low (MgO), and seven faces' affinities 0.3 and 0.4 eV off on average, and up to 0.9 and 1.2; the surface energy is untested."}, "notes": ["The cut leaves half of one plane on each side, and a face that ends in a whole plane can have very different values.", "The cut breaks 9.7 Cd–Te (2.81 Å) bonds per nm², for the two new faces together.", "The slab is bare and stoichiometric. A learned potential (PET-OMat) chose its cut and starting positions, from which r²SCAN+rVV10 relaxed it, with its middle held. A reconstruction may have been missed.", "The remaining notes are on the crystal's structure and ground state.", "The gap in r²SCAN+rVV10 is typically 20 to 30% too narrow, by our tests.", "With spin–orbit coupling a gap in r²SCAN+rVV10 is usually too narrow, so it needn't be nearer the real one than the gap without."], "caution": "Some of these results are doubtful; see the notes after them.", "structure": {"cell": {"a": 6.409, "c": 12.79}, "sites": [["Cd", "2a", 0, 0, 0], ["Cd", "4d", 0, 0.5, 0.25], ["Zn", "2b", 0, 0, 0.5], ["Te", "8i", 0.2377, 0.2377, 0.3803]], "relaxed_in": "r²SCAN+rVV10", "starting_structure": "a calculated one from the Alexandria database", "slab": {"atoms": 24, "thickness_A": 19.2, "surface_cell": {"a": 6.41, "b": 6.41, "gamma": 90.0}}}, "values": {"surface_energy_J_per_m2": 0.49, "ionisation_energy_eV": 5.25, "electron_affinity_eV": 3.95, "ionisation_energy_hse06_eV": 5.47, "electron_affinity_hse06_eV": 3.75, "gap_at_face_eV": 1.3, "tensile_surface_stress_averaged_over_directions_N_per_m": 0.2, "outer_atoms_move_out_from_slab_middle_A": {"Cd": -1.46}}, "ground_state": {"method": "r²SCAN+rVV10", "program": "dft", "energy_above_hull_meV_per_atom": 4, "magnetic_order": "none"}, "notes_on_the_results": {"notes": ["Relaxing moves Cd atoms by up to 1.5 Å, so the values are of a face that has rearranged, and may no longer end as it was cut.", "The values leave out spin–orbit coupling, which takes the crystal's gap from 1.30 to 1.03 eV, and can move both band edges."]}, "run_times": {"this_property": ["The learned potential PET-OMat, first guess at the structure, which DFT may not use (8 atoms): 7 s on 4 vCPUs (AMD EPYC).", "The learned potential PET-OMat, screening and relaxations of candidate slabs, 3 runs (at most 128 atoms): from 32 s (1 face) to 3.1 min (13 faces) on 16 vCPUs (Intel Xeon), summing to 4.3 min.", "r²SCAN+rVV10 single point, 4 runs (cell with vacuum): from 17 s (24 atoms, 16 k-points) to 1.7 min (64 atoms, 8 k-points) on 16 vCPUs (AMD EPYC), summing to 3.0 min.", "r²SCAN+rVV10 single point, 9 runs: from 13 s (8 atoms, 54 k-points) to 2.7 min (24 atoms, 9 k-points, cell with vacuum) on 4 vCPUs, summing to 7.7 min.", "r²SCAN+rVV10 relaxation in a fixed cell, 2 runs (9 k-points, cell with vacuum): 55 s (16 atoms, 6 steps) and 2.8 min (24 atoms, 4 steps) on 4 vCPUs (Intel Xeon).", "r²SCAN+rVV10 relaxation in a fixed cell, 3 runs (cell with vacuum, 5 steps): from 32 s (24 atoms, 9 k-points) to 70 s (64 atoms, 3 k-points) on 16 vCPUs (AMD EPYC), summing to 2.5 min.", "r²SCAN+rVV10 relaxation in a fixed cell (40 atoms, 3 k-points, cell with vacuum, 4 steps): 5 s on one H100 GPU.", "r²SCAN+rVV10 single point with band energies, 3 runs (cell with vacuum): from 35 s (24 atoms, 16 k-points, bands at 16 k-points) to 3.0 min (64 atoms, 8 k-points, bands at 10 k-points) on 16 vCPUs (AMD EPYC), summing to 4.3 min.", "r²SCAN+rVV10 single point with band energies, 2 runs (8 atoms, bands at 1 k-point): 10 s (32 k-points) and 12 s (75 k-points) on 4 vCPUs (AMD EPYC).", "HSE06 single point (8 atoms, 75 k-points): 16 s on 16 vCPUs (AMD EPYC).", "HSE06 single point, 2 runs (4 k-points, cell with vacuum): 3.3 min (16 atoms) and 8.0 min (24 atoms) on 16 vCPUs (AMD EPYC).", "HSE06 single point (40 atoms, 2 k-points, cell with vacuum): 10 min on 32 vCPUs (AMD EPYC).", "Together these used 13 vCPU-hours and 5 s of an H100.", "These runs were for 3 cuts of its faces together."]}}